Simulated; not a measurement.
{"formula": "YNiCuSn", "space_group": "F-43m", "property": "Bader charges", "method": {"name": "r²SCAN, with Bader's analysis of the density", "program": "our DFT code", "known_error": "In our tests on over 100 crystals, our DFT code's and VASP's mean charges of an element differed by 0.01 e in the median, and by about 0.3 e at most, in perchlorates, where our DFT code's match a calculation with all the electrons."}, "notes": ["A Bader charge is not an oxidation state: in a salt it's usually smaller, and in an alloy it also counts how the atoms share the space.", "Our own script averages the atoms' charges, and gives any maximum of the density on a bond between two like atoms of a non-metal or metalloid to those atoms.", "Electrons between the atoms, as in an electride, count as an atom's unless the density has a maximum there.", "The values leave out spin–orbit coupling."], "structure": {"cell": {"a": 6.51}, "sites": [["Y", "4a", 0, 0, 0], ["Ni", "4c", 0.25, 0.25, 0.25], ["Cu", "4d", 0.75, 0.75, 0.75], ["Sn", "4b", 0.5, 0.5, 0.5]], "relaxed_in": "r²SCAN", "starting_structure": "a calculated one from the Open Quantum Materials Database"}, "values": {"mean_charges_e": {"Y": 1.55, "Ni": -0.73, "Cu": -0.44, "Sn": -0.37}, "mean_basin_volumes_Å3": {"Y": 14.2, "Ni": 16.6, "Cu": 15.6, "Sn": 22.4}}, "ground_state": {"method": "r²SCAN", "program": "our DFT code", "energy_above_hull_meV_per_atom": 122, "magnetic_order": "none"}, "run_times": {"this_property": ["Our DFT code, r²SCAN single point with Bader charges (4 atoms, 15×15×15 k-mesh): 16 s on 4 vCPUs (AMD EPYC)."]}}